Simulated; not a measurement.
{"formula": "BeO", "space_group": "P6_3mc", "property": "a dopant's or impurity's charge states, levels and formation energy", "of": {"defect": "Fe on Be's site"}, "series": ["Guests on Be's site in BeO (P6_3mc)", "Fe on Be's site in different crystals"], "results": {"r²SCAN": {"method": {"name": "r²SCAN supercell at one k-point, searched from several starting structures in PBEsol, corrected for its size, and set against HSE06's band edges, with the energies of the states that are stable or nearly so from a larger supercell of 224 atoms", "program": "VASP 6.6.1 for the supercells and the alignment of the band edges, and our DFT code for the host's permittivities, gap in HSE06 and competing phases, with our own scripts for the search, the relaxations and the size correction", "known_error": "As it's run here, against 45 measured levels of 3d metals on a site (19 in Si or Ge), this method was 0.21 eV off on average, or 17% of the gap (101% at worst), and mostly too high, where guessing mid-gap is 24% off. Any that it didn't find in the gap (8) count as at its edge. That missed our pass mark, since it often mistook the change from one guest to another. As it's run here, 30 levels of 3d metals were 0.19 eV from measured ones on average, or 22% of their mean depth, and mostly too high. Any that it didn't find in the gap (1) count as at its edge. The tests of the method as it's run here weren't blind: the calculation, and our rules for which values count, were refined after results on those cases had been seen, though nothing was fitted to them. With earlier builds and no larger supercell, a blind test passed our mark on 28 levels of Ti to Cu, nearly all in tetrahedral semiconductors, whose depths were 0.18 eV from measured ones on average (21% of the mean depth), though both in gaps of over 3.5 eV were 0.8 eV too high. Formation energies were checked only for 8 interstitial 3d metals in Si, and were 0.43 eV (16%) from measured ones on average, and mostly too low.", "formation_energies": "They are VASP's, all lowered by 0.11 eV, which is our DFT code's difference from it on single points at a charge of 0, each with its own elements. That is because VASP's PAW files here are lighter."}, "values": {"host_band_gap_in_HSE06_eV": 9.56, "stable_charges": [2, 1, 0, -1, -2, -3], "further_charges_may_be_stable": true, "transition_levels": [{"charges": "+2/+1", "above_valence_band_eV": 0.7, "below_conduction_band_eV": 8.87}, {"charges": "+1/0", "above_valence_band_eV": 3.79, "below_conduction_band_eV": 5.77}, {"charges": "0/-1", "above_valence_band_eV": 6.59, "below_conduction_band_eV": 2.98}, {"charges": "-1/-2", "above_valence_band_eV": 8.71, "below_conduction_band_eV": 0.86}, {"charges": "-2/-3", "above_valence_band_eV": 9.17, "below_conduction_band_eV": 0.39}], "formation_energy_with_fermi_level_at_valence_band_top_eV": {"+3": -1.86, "+2": -2.36, "+1": -1.66, "0": 2.14, "-1": 8.72, "-2": 17.43, "-3": 26.6, "-4": 36.54}, "formation_energy_with_fermi_level_in_mid_gap_eV": 2.14, "growth_for_these_energies": {"favours_the_defect": "most", "chemical_potentials_from_elements_at_0_K_eV": {"Fe": 0.0, "Be": -3.06}, "in_equilibrium_with": ["elemental Fe", "solid Fe₃O₄ from the Materials Project"]}, "unpaired_electrons": {"+2": 4, "+1": 5, "0": 4, "-1": 3, "-2": 2, "-3": 1}, "capture_of_a_carrier": {"charge_before": 1, "captures": "electron", "zero_phonon_line_eV": 5.77, "relaxation_energy_eV": 1.03, "mean_phonon_energy_meV": 111, "huang_rhys_factor": 9.3, "classical_barrier_to_nonradiative_capture_eV": 5.44, "emission_peak_if_radiative_eV": 4.74, "emission_width_at_300_K_eV": 0.81}}, "bader_charges": {"method": "Bader's partition of r²SCAN's density in our DFT code, on VASP's structures and spins, in units of e. They are usually much smaller than formal charges.", "by_the_cell's_charge": {"+2": {"guest": 1.88, "atom_that_it_replaces": 1.76, "nearest_neighbours": [{"element": "O", "count": 5, "mean_charge": -1.46, "in_the_perfect_crystal": -1.76}]}, "+1": {"guest": 1.77, "atom_that_it_replaces": 1.76, "nearest_neighbours": [{"element": "O", "count": 4, "mean_charge": -1.56, "in_the_perfect_crystal": -1.76}]}, "0": {"guest": 1.35, "atom_that_it_replaces": 1.76, "nearest_neighbours": [{"element": "O", "count": 4, "mean_charge": -1.66, "in_the_perfect_crystal": -1.76}]}, "−1": {"guest": 0.77, "atom_that_it_replaces": 1.76, "nearest_neighbours": [{"element": "O", "count": 4, "mean_charge": -1.71, "in_the_perfect_crystal": -1.76}]}, "−2": {"guest": 0.09, "atom_that_it_replaces": 1.76, "nearest_neighbours": [{"element": "Be", "count": 2, "mean_charge": 1.72, "in_the_perfect_crystal": 1.76}, {"element": "O", "count": 4, "mean_charge": -1.72, "in_the_perfect_crystal": -1.76}]}, "−3": {"guest": -0.67, "atom_that_it_replaces": 1.76, "nearest_neighbours": [{"element": "Be", "count": 4, "mean_charge": 1.72, "in_the_perfect_crystal": 1.76}, {"element": "O", "count": 4, "mean_charge": -1.71, "in_the_perfect_crystal": -1.76}]}}}, "second_code": {"method": "Our DFT code repeated the stable states in r²SCAN as single points on VASP's structures and spins, with its own PAW files and its own energies of the elements. It then searched each for a lower electronic state, with the spin free and the atoms held. The structures, the band edges, any change in a larger supercell and any hydrogen-like estimate are taken from the first calculation, so those aren't checked.", "levels_above_valence_band": {"(+2/+1)": {"VASP_eV": 0.7, "dft_eV": 0.76, "difference_as_percent_of_the_gap": 0.6}, "(+1/0)": {"VASP_eV": 3.79, "dft_eV": 3.82, "difference_as_percent_of_the_gap": 0.2}, "(0/−1)": {"VASP_eV": 6.59, "dft_eV": 6.61, "difference_as_percent_of_the_gap": 0.2}, "(−1/−2)": {"VASP_eV": 8.71, "dft_eV": 8.73, "difference_as_percent_of_the_gap": 0.2}, "(−2/−3)": {"VASP_eV": 9.17, "dft_eV": 9.16, "difference_as_percent_of_the_gap": -0.1}}, "formation_energy_from_the_elements_in_mid_gap": {"VASP_eV": 5.31, "dft_eV": 5.2, "difference_as_percent": -2.0}, "search_by_charge": {"+2": "It found no state more than 0.05 eV lower.", "+1": "It found no state more than 0.05 eV lower.", "0": "It found no state more than 0.05 eV lower.", "−1": "It found no state more than 0.05 eV lower.", "−2": "It found no state more than 0.05 eV lower.", "−3": "It found no state more than 0.05 eV lower."}}}, "HSE06": {"method": {"name": "HSE06 supercell at one k-point, with the atoms relaxed from where r²SCAN left them after a search in PBEsol, and also from where the other hybrid did, and corrected for its size, with r²SCAN's changes of energy in a larger supercell of 224 atoms", "program": "Our DFT code, after the semilocal runs in VASP 6.6.1, with our own scripts for the search, the relaxations and the size correction", "known_error": "As it's run here, against 45 measured levels of 3d metals on a site (19 in Si or Ge), this method was 0.18 eV off on average, or 16% of the gap (101% at worst), where guessing mid-gap is 24% off. Any that it didn't find in the gap (7) count as at its edge. That missed our pass mark, since it often mistook the change from one guest to another. As it's run here, 30 levels of 3d metals were 0.18 eV from measured ones on average, or 21% of their mean depth. Any that it didn't find in the gap (5) count as at its edge. The tests of the method as it's run here weren't blind: the calculation, and our rules for which values count, were refined after results on those cases had been seen, though nothing was fitted to them."}, "values": {"host_band_gap_eV": 9.56, "stable_charges": [2, 1, 0, -1, -2, -3], "transition_levels": [{"charges": "+2/+1", "above_valence_band_eV": 0.05, "below_conduction_band_eV": 9.52}, {"charges": "+1/0", "above_valence_band_eV": 3.4, "below_conduction_band_eV": 6.17}, {"charges": "0/-1", "above_valence_band_eV": 6.7, "below_conduction_band_eV": 2.86}, {"charges": "-1/-2", "above_valence_band_eV": 8.88, "below_conduction_band_eV": 0.69}, {"charges": "-2/-3", "above_valence_band_eV": 9.36, "below_conduction_band_eV": 0.21}], "capture_of_a_carrier": {"charge_before": 1, "captures": "electron", "zero_phonon_line_eV": 6.17, "relaxation_energy_eV": 1.07, "mean_phonon_energy_meV": 113, "huang_rhys_factor": 9.5, "classical_barrier_to_nonradiative_capture_eV": 6.05, "emission_peak_if_radiative_eV": 5.09, "emission_width_at_300_K_eV": 0.83}}}, "DD-RSH-CAM": {"method": {"name": "DD-RSH-CAM supercell at one k-point, with the atoms relaxed from where r²SCAN left them after a search in PBEsol, and also from where the other hybrid did, and corrected for its size, with r²SCAN's changes of energy in a larger supercell of 224 atoms", "program": "Our DFT code, after the semilocal runs in VASP 6.6.1, with our own scripts for the search, the relaxations and the size correction", "known_error": "As it's run here, against 42 measured levels of 3d metals on a site (19 in Si or Ge), this method was 0.23 eV off on average, or 19% of the gap (89% at worst), where guessing mid-gap is 24% off. Any that it didn't find in the gap (7) count as at its edge. That missed our pass mark, since it often mistook the change from one guest to another. It gave no value for 3 more. As it's run here, 27 levels of 3d metals were 0.44 eV from measured ones on average, or 51% of their mean depth. We count that as a miss. Any that it didn't find in the gap (7) count as at its edge. It gave no value for 3 more, which may be the harder ones. The tests of the method as it's run here weren't blind: the calculation, and our rules for which values count, were refined after results on those cases had been seen, though nothing was fitted to them."}, "values": {"host_band_gap_eV": 11.66, "stable_charges": null, "transition_levels": [{"charges": "+1/0", "above_valence_band_eV": 5.1, "below_conduction_band_eV": 6.57}, {"charges": "0/-1", "above_valence_band_eV": 9.05, "below_conduction_band_eV": 2.61}, {"charges": "-1/-2", "above_valence_band_eV": 10.79, "below_conduction_band_eV": 0.88}, {"charges": "-2/-4", "above_valence_band_eV": 11.14, "below_conduction_band_eV": 0.52}], "capture_of_a_carrier": {"charge_before": 1, "captures": "electron", "zero_phonon_line_eV": 6.57, "relaxation_energy_eV": 1.16, "mean_phonon_energy_meV": 114, "huang_rhys_factor": 10.2, "classical_barrier_to_nonradiative_capture_eV": 6.29, "emission_peak_if_radiative_eV": 5.41, "emission_width_at_300_K_eV": 0.87}}}}, "agreement": "The functionals r²SCAN and HSE06 agree that this defect can turn positive (a donor level) or negative (an acceptor level), and that it is stable at a charge of +2, +1, 0, −1, −2 and −3. A level counts here however deep it is, and needn't dope the crystal. Further charges may be stable in r²SCAN. The defect has no settled list of charges in DD-RSH-CAM. Of the levels that can be compared, (0/−1) differs most: r²SCAN, HSE06 and DD-RSH-CAM put it 69%, 70% and 78% of the way up their gaps, and differ by 9% of the gap. These results aren't independent: the hybrids start from r²SCAN's structures and spins, or from each other's, and try no other charge, and r²SCAN takes HSE06's band edges. At a charge of +3 and +2 the two hybrids ended in different structures. Each tried the other's only where its notes say so, and no value of r²SCAN's comes from either. At a charge of +3 their spins differ, with a net moment of 3 μB in r²SCAN, 3 μB in HSE06 and 5 μB in DD-RSH-CAM.", "formation_energy_from_the_elements_in_mid_gap": {"about": "The guest comes from its element at 0 K, and any atom that it replaces returns to its own, so no compound limits their chemical potentials. The Fermi level is in the middle of HSE06's gap, and each method has its own lowest charge there. The elements have r²SCAN's structures and magnetic orders in each method, but for weak moments and moves worth under 0.05 eV, and any change that r²SCAN found in a larger supercell is added in each. Unless it's noted otherwise, the r²SCAN and rev-vdW-DF2 values are VASP's, shifted by our DFT code's difference from it on single points in r²SCAN. The HSE06 value comes from the same code and supercells as its levels, with no dispersion forces. The rev-vdW-DF2 value comes from single points in VASP on r²SCAN's structures and spins, at each charge within 0.5 eV of the lowest in r²SCAN. HSE06's and rev-vdW-DF2's formation energies haven't been checked against measurements. HSE06's value rests on elemental Fe, and a hybrid is poorly suited to a magnetic metal.", "r²SCAN": {"program": "VASP, shifted towards our DFT code", "charge": 0, "energy_eV": 5.2}, "HSE06": {"program": "our DFT code", "charge": 0, "energy_eV": 4.21, "by_charge_with_fermi_level_at_valence_band_top_eV": {"+2": 0.77, "+1": 0.82, "0": 4.21, "−1": 10.92, "−2": 19.8, "−3": 29.15}}, "rev-vdW-DF2": {"program": "VASP, shifted towards our DFT code", "charge": 0, "energy_eV": 5.82}, "agreement": {"on_the_sign": "they agree", "spread_eV": 1.61, "spread_as_percent_of_the_mean_size": 32}}, "explaining_quantities": {"about": "These are for the first supercell, and the charges that came out stable, except those whose energy is only an estimate. Each functional relaxes from the last one's structure, and stops once it's predicted to gain under 8 meV more (16 in r²SCAN, after its first step), so distances may be a few hundredths of an Å off its own minimum, or still the last one's. One k-point can split bonds that should be equal, by as much as 6% for a soft centre in a narrow gap, and so a splitting of that size doesn't show a real distortion. A guest's move off its site may be false too. Orbitals are Kohn–Sham ones at the supercell's one k-point, which misses the band edges, and count from that functional's own valence-band top with no correction for the cell's charge, so they aren't transition levels. The nearest atoms needn't all be bonded.", "host_band_edges_on_r²SCAN's_structure_with_the_mean_potentials_aligned": {"r²SCAN": {"valence_band_top_eV": 0.0, "conduction_band_bottom_eV": 8.57}, "HSE06": {"valence_band_top_eV": -0.89, "conduction_band_bottom_eV": 8.67}}, "host_static_permittivity_in_r²SCAN_principal_values": [6.7, 6.7, 7.5], "r²SCAN": {"moments_and_shares": "within VASP's atomic spheres", "nearest_atoms_of_the_replaced_atom_Å": {"O": [1.64, 1.64, 1.64, 1.65]}, "by_charge": {"+2": {"nearest_atoms_Å": {"O": [1.81, 1.81, 1.82, 1.84, 1.96]}, "guest_off_its_site_Å": 0.28, "largest_move_of_a_host_atom_Å": 0.48, "the_cell's_moment_μB": 4, "moment_on_the_guest_μB": 3.33, "highest_filled_orbital": {"eV": -0.07, "percent_on_the_guest": 22}, "lowest_empty_orbital": {"eV": 1.23, "percent_on_the_guest": 47}}, "+1": {"no_atom_moved_in_this_functional": true, "nearest_atoms_Å": {"O": [1.83, 1.83, 1.83, 1.85]}, "guest_off_its_site_Å": 0.04, "largest_move_of_a_host_atom_Å": 0.2, "the_cell's_moment_μB": 5, "moment_on_the_guest_μB": 4.02, "highest_filled_orbital": {"eV": 0.1, "percent_on_the_guest": 37}, "lowest_empty_orbital": {"eV": 2.72, "percent_on_the_guest": 88}}, "0": {"nearest_atoms_Å": {"O": [1.89, 1.9, 1.9, 1.92]}, "guest_off_its_site_Å": 0.05, "largest_move_of_a_host_atom_Å": 0.27, "the_cell's_moment_μB": 4, "moment_on_the_guest_μB": 3.5, "highest_filled_orbital": {"eV": 3.92, "percent_on_the_guest": 92}, "lowest_empty_orbital": {"eV": 4.85, "percent_on_the_guest": 93}}, "-1": {"nearest_atoms_Å": {"O": [1.97, 1.98, 1.98, 1.98]}, "guest_off_its_site_Å": 0.02, "largest_move_of_a_host_atom_Å": 0.34, "the_cell's_moment_μB": 3, "moment_on_the_guest_μB": 2.67, "highest_filled_orbital": {"eV": 6.03, "percent_on_the_guest": 94}, "lowest_empty_orbital": {"eV": 8.12, "percent_on_the_guest": 85}}, "-2": {"nearest_atoms_Å": {"O": [1.93, 1.96, 1.96, 2.07], "Be": [2.19, 2.23]}, "guest_off_its_site_Å": 0.21, "largest_move_of_a_host_atom_Å": 0.37, "the_cell's_moment_μB": 2, "moment_on_the_guest_μB": 2.17, "highest_filled_orbital": {"eV": 6.19, "percent_on_the_guest": 90}, "lowest_empty_orbital": {"eV": 8.15, "percent_on_the_guest": 86}}, "-3": {"nearest_atoms_Å": {"O": [1.89, 1.94, 2.08, 2.08], "Be": [2.13, 2.15, 2.16, 2.18]}, "guest_off_its_site_Å": 0.32, "largest_move_of_a_host_atom_Å": 0.57, "the_cell's_moment_μB": 1, "moment_on_the_guest_μB": 1.34, "highest_filled_orbital": {"eV": 6.25, "percent_on_the_guest": 88}, "lowest_empty_orbital": {"eV": 7.88, "percent_on_the_guest": 88}}}}, "HSE06": {"moments_and_shares": "Hirshfeld's and Voronoi's, in our DFT code", "nearest_atoms_of_the_replaced_atom_Å": {"O": [1.64, 1.64, 1.64, 1.65]}, "by_charge": {"+2": {"nearest_atoms_Å": {"O": [1.8, 1.81, 1.81, 1.82, 1.91]}, "guest_off_its_site_Å": 0.27, "largest_move_of_a_host_atom_Å": 0.54, "the_cell's_moment_μB": 4, "moment_on_the_guest_μB": 3.41, "highest_filled_orbital": {"eV": -0.23, "percent_on_the_guest": 3}, "lowest_empty_orbital": {"eV": 2.36, "percent_on_the_guest": 40}}, "+1": {"nearest_atoms_Å": {"O": [1.83, 1.83, 1.83, 1.85]}, "guest_off_its_site_Å": 0.05, "largest_move_of_a_host_atom_Å": 0.21, "the_cell's_moment_μB": 5, "moment_on_the_guest_μB": 4.09, "highest_filled_orbital": {"eV": -0.19, "percent_on_the_guest": 6}, "lowest_empty_orbital": {"eV": 4.49, "percent_on_the_guest": 83}}, "0": {"nearest_atoms_Å": {"O": [1.89, 1.91, 1.91, 1.93]}, "guest_off_its_site_Å": 0.04, "largest_move_of_a_host_atom_Å": 0.28, "the_cell's_moment_μB": 4, "moment_on_the_guest_μB": 3.5, "highest_filled_orbital": {"eV": 3.08, "percent_on_the_guest": 85}, "lowest_empty_orbital": {"eV": 7.07, "percent_on_the_guest": 83}}, "-1": {"nearest_atoms_Å": {"O": [1.96, 1.97, 1.97, 1.97]}, "guest_off_its_site_Å": 0.02, "largest_move_of_a_host_atom_Å": 0.33, "the_cell's_moment_μB": 3, "moment_on_the_guest_μB": 2.63, "highest_filled_orbital": {"eV": 5.8, "percent_on_the_guest": 85}, "lowest_empty_orbital": {"eV": 9.88, "percent_on_the_guest": 9}}, "-2": {"nearest_atoms_Å": {"O": [1.95, 1.95, 1.95, 2.07], "Be": [2.17, 2.21]}, "guest_off_its_site_Å": 0.21, "largest_move_of_a_host_atom_Å": 0.4, "the_cell's_moment_μB": 2, "moment_on_the_guest_μB": 2.17, "highest_filled_orbital": {"eV": 6.09, "percent_on_the_guest": 51}, "lowest_empty_orbital": {"eV": 9.78, "percent_on_the_guest": 18}}, "-3": {"nearest_atoms_Å": {"O": [1.89, 1.93, 2.07, 2.07], "Be": [2.11, 2.14, 2.15, 2.19]}, "guest_off_its_site_Å": 0.32, "largest_move_of_a_host_atom_Å": 0.58, "the_cell's_moment_μB": 1, "moment_on_the_guest_μB": 1.44, "highest_filled_orbital": {"eV": 6.4, "percent_on_the_guest": 51}, "lowest_empty_orbital": {"eV": 9.92, "percent_on_the_guest": 26}}}}, "DD-RSH-CAM": {"moments_and_shares": "Hirshfeld's and Voronoi's, in our DFT code", "nearest_atoms_of_the_replaced_atom_Å": {"O": [1.64, 1.64, 1.64, 1.65]}, "by_charge": {"+3": {"is_settled": false, "nearest_atoms_Å": {"O": [1.84, 1.84, 1.84, 1.84]}, "guest_off_its_site_Å": 0.03, "largest_move_of_a_host_atom_Å": 0.61, "the_cell's_moment_μB": 5, "moment_on_the_guest_μB": 4.31, "highest_filled_orbital": {"eV": -0.18, "percent_on_the_guest": 1}, "lowest_empty_orbital": {"eV": 4.64, "percent_on_the_guest": 3}}, "+1": {"is_settled": false, "nearest_atoms_Å": {"O": [1.83, 1.83, 1.83, 1.86]}, "guest_off_its_site_Å": 0.05, "largest_move_of_a_host_atom_Å": 0.21, "the_cell's_moment_μB": 5, "moment_on_the_guest_μB": 4.33, "highest_filled_orbital": {"eV": -0.28, "percent_on_the_guest": 1}, "lowest_empty_orbital": {"eV": 8.14, "percent_on_the_guest": 81}}, "0": {"is_settled": false, "nearest_atoms_Å": {"O": [1.9, 1.91, 1.91, 1.94]}, "guest_off_its_site_Å": 0.05, "largest_move_of_a_host_atom_Å": 0.28, "the_cell's_moment_μB": 4, "moment_on_the_guest_μB": 3.63, "highest_filled_orbital": {"eV": 2.56, "percent_on_the_guest": 84}, "lowest_empty_orbital": {"eV": 11.14, "percent_on_the_guest": 73}}, "-1": {"is_settled": false, "nearest_atoms_Å": {"O": [1.98, 1.98, 1.98, 1.98]}, "guest_off_its_site_Å": 0.01, "largest_move_of_a_host_atom_Å": 0.34, "the_cell's_moment_μB": 3, "moment_on_the_guest_μB": 2.73, "highest_filled_orbital": {"eV": 5.96, "percent_on_the_guest": 86}, "lowest_empty_orbital": {"eV": 12.08, "percent_on_the_guest": 7}}, "-2": {"is_settled": false, "nearest_atoms_Å": {"O": [1.98, 1.98, 1.99, 2.05], "Be": [2.22, 2.26]}, "guest_off_its_site_Å": 0.16, "largest_move_of_a_host_atom_Å": 0.39, "the_cell's_moment_μB": 2, "moment_on_the_guest_μB": 2.46, "highest_filled_orbital": {"eV": 6.8, "percent_on_the_guest": 24}, "lowest_empty_orbital": {"eV": 11.95, "percent_on_the_guest": 13}}, "-4": {"is_settled": false, "nearest_atoms_Å": {"O": [1.98, 2.06, 2.17, 2.29], "Be": [2.17, 2.21, 2.23, 2.29, 2.33]}, "guest_off_its_site_Å": 0.08, "largest_move_of_a_host_atom_Å": 0.71, "the_cell's_moment_μB": 2, "moment_on_the_guest_μB": 2.53, "highest_filled_orbital": {"eV": 6.83, "percent_on_the_guest": 30}, "lowest_empty_orbital": {"eV": 11.79, "percent_on_the_guest": 17}}}}}, "structure": {"host": {"relaxed_in": "r²SCAN", "relaxed_by": "our DFT code", "cell": {"a": 2.691, "c": 4.371}, "sites": [["Be", "2b", "1/3", "2/3", 0], ["O", "2b", "1/3", "2/3", 0.3777]], "starting_structure": "a measured one from the Crystallography Open Database"}, "defect_in_r²SCAN": {"supercell_vectors_Å": [[6.727, 6.991, 0.0], [-2.691, 9.321, 0.0], [4.036, 2.33, 8.741]], "the_16_nearest_atoms_from_the_guest_by_charge_Å": {"+2": [["O", -1.56, -0.89, -0.25], ["O", 1.56, -0.89, -0.25], ["O", 0.0, 1.8, -0.25], ["O", 0.0, 0.01, 1.84], ["O", 0.0, 0.01, -1.96], ["Be", 1.46, -0.84, -1.93], ["Be", -1.46, -0.83, -1.93], ["Be", 0.0, 1.69, -1.93], ["Be", -1.39, -2.43, 0.31], ["Be", 1.38, -2.43, 0.32], ["Be", -2.8, 0.03, 0.32], ["Be", 1.42, 2.42, 0.31], ["Be", 2.81, 0.02, 0.31], ["Be", -1.41, 2.43, 0.32], ["Be", -1.41, -0.8, 2.47], ["Be", 1.41, -0.81, 2.47]], "+1": [["O", -1.51, -0.87, -0.55], ["O", 0.0, 1.75, -0.56], ["O", 1.51, -0.87, -0.56], ["O", 0.0, 0.0, 1.85], ["O", 0.0, 0.0, -2.63], ["Be", -1.39, -0.8, -2.21], ["Be", 0.0, 1.61, -2.22], ["Be", 1.4, -0.81, -2.22], ["Be", -2.77, 0.01, 0.05], ["Be", 1.4, 2.39, 0.05], ["Be", 1.38, -2.4, 0.05], ["Be", -1.38, 2.4, 0.05], ["Be", -1.39, -2.4, 0.05], ["Be", 2.78, 0.0, 0.05], ["Be", -1.39, -0.8, 2.28], ["Be", 0.0, 1.61, 2.28]], "0": [["O", 0.0, 1.81, -0.55], ["O", -1.56, -0.93, -0.57], ["O", 1.56, -0.93, -0.58], ["O", 0.0, 0.01, 1.92], ["O", 0.0, -0.01, -2.63], ["Be", 0.0, 1.6, -2.17], ["Be", -1.4, -0.82, -2.17], ["Be", 1.4, -0.82, -2.18], ["Be", -2.74, -0.02, 0.04], ["Be", 2.74, -0.04, 0.04], ["Be", 1.37, 2.38, 0.05], ["Be", -1.36, 2.39, 0.05], ["Be", 1.38, -2.39, 0.04], ["Be", 1.35, -0.79, 2.28], ["Be", -1.4, -2.39, 0.04], ["Be", -1.36, -0.79, 2.28]], "-1": [["O", -0.01, 0.0, 1.97], ["O", 1.62, -0.94, -0.67], ["O", -1.62, -0.93, -0.66], ["O", -0.01, 1.87, -0.66], ["Be", 1.34, -0.78, 2.21], ["Be", -0.01, 1.56, 2.21], ["Be", -1.35, -0.77, 2.21], ["O", 0.0, 0.0, -2.71], ["Be", 1.37, -2.35, -0.03], ["Be", 1.34, 2.37, -0.03], ["Be", 2.72, -0.03, -0.03], ["Be", -1.39, -0.8, -2.21], ["Be", -2.73, -0.01, -0.03], ["Be", 0.0, 1.6, -2.21], ["Be", -1.4, -2.35, -0.03], ["Be", 1.38, -0.8, -2.22]], "-2": [["O", -0.22, -0.11, 1.92], ["O", -0.25, 1.78, -0.8], ["O", 1.42, -1.09, -0.81], ["O", -1.69, -0.96, -0.7], ["Be", 2.19, 0.03, 0.01], ["Be", 1.12, 1.93, -0.01], ["Be", 1.17, -0.84, 2.09], ["Be", -0.15, 1.45, 2.11], ["Be", 1.22, -2.46, -0.13], ["Be", -1.53, 2.3, -0.12], ["Be", -0.17, 1.51, -2.31], ["Be", 1.22, -0.9, -2.32], ["Be", -1.54, -0.87, 2.15], ["O", -0.16, -0.09, -2.81], ["Be", -1.54, -2.41, -0.11], ["Be", -1.53, -0.87, -2.26]], "-3": [["O", -0.07, 1.64, -0.94], ["O", -0.05, -0.44, 1.89], ["O", 1.46, -1.27, -0.75], ["O", -1.53, -1.21, -0.71], ["Be", -0.03, 1.17, 1.78], ["Be", 2.14, -0.1, 0.05], ["Be", -1.32, 1.71, 0.0], ["Be", 1.23, 1.8, -0.04], ["Be", -2.63, -0.28, -0.08], ["Be", -0.04, 1.31, -2.41], ["Be", 1.31, -1.1, 2.15], ["Be", -1.41, -1.1, 2.14], ["O", -0.03, -0.3, -2.83], ["Be", 1.34, -1.11, -2.28], ["Be", -1.4, -1.09, -2.26], ["Be", 1.34, -2.66, -0.12]]}}}, "notes": {"on all the methods": ["Charges from +4 to −4 were calculated, in a supercell of 104 atoms whose images lie 9.7 Å apart. There, at one mean-value k-point, away from Γ, VASP relaxed 130 defect structures with PBEsol, and then, with r²SCAN, the best at each charge that the defect held. A relaxation stops, often at its first step in the second functional, once it is predicted to gain under 4 meV more in the first or 8 meV in the second (16 after its first step), and that gain is counted. One that runs out of steps may have up to 50 meV left. The size correction (after Kumagai and Oba) uses a static permittivity of 6.7 to 7.5 by axis. Of the structures in PBEsol, 56 began from random distortions, at charges of +3, +2, +1, 0, −1, −2, −3 and −4. Where PBEsol left other forms near the best there, the lowest few were relaxed in r²SCAN too. Last, 18 in PBEsol began from the best structure of a nearby charge. That stage found no clearly lower state that is counted.", "An electron that might trap itself beside it wasn't sought.", "Only the nearest neighbours are listed, so longer bonds may be left out.", "Every value leaves out spin–orbit coupling, which in r²SCAN hardly changes the host's gap.", "The host was relaxed with its symmetry kept. On a coarser k-mesh that both codes took, VASP's gap with the supercell's PAW files differs from our DFT code's in HSE06 by +0.000 eV (+0.0%), and in DD-RSH-CAM by −0.006 eV (−0.1%).", "DD-RSH-CAM's share of exact exchange comes from the electronic permittivity in r²SCAN, and wasn't made self-consistent. Fitted to the screening in the random-phase approximation on r²SCAN's bands, its inverse range is 1.55 Å⁻¹.", "The search can still miss a lower structure. In 91 settled defects of a random sample, twelve further random starting structures at each charge that they held lowered the least energy at some Fermi level by over 0.1 eV in 11, in r²SCAN's first supercell. The median of those falls was 0.4 eV (17% of the gap), and the largest 1.9 eV. Counting unstable charges too, 27 of 424 states fell by over 0.1 eV. This record's values include no such further random structures.", "To scale any error here, 0.1 eV is 1% of this crystal's gap in HSE06. The tests and other runs of ours that the methods' notes cite mostly used earlier builds of the programs."], "on r²SCAN": ["Aligned by the mean electrostatic potential, HSE06's valence-band top lies 0.89 eV below r²SCAN's, and its conduction-band bottom 0.10 eV above r²SCAN's, whose gap is 8.57 eV with the supercell's settings. Unless it is said below, a deep level stays put while those edges move, so its depth changes by that edge's shift.", "With r²SCAN, VASP also relaxed the states that are stable or nearly so in a larger supercell, of 224 atoms whose images lie 12.5 Å apart, and corrected them likewise. That changed their energies by −0.08 eV at +2, −0.06 eV at +1, −0.06 eV at 0, −0.09 eV at −1, −0.25 eV at −2 and −0.49 eV at −3. The results include those changes, while the structures and the relaxation that follows a capture are the first cell's. Any other charge takes the change of the nearest one that was repeated. Counting from the valence-band top, the first cell alone gave (+2/+1) at 0.68 eV; (+1/0) at 3.79 eV; (0/−1) at 6.62 eV; (−1/−2) at 8.87 eV; (−2/−3) at 9.41 eV. A still larger cell might move (−1/−2) and (−2/−3) by up to as much again, either way.", "At a charge of 0, with four unpaired electrons and 92% of the atoms' spin on one Fe, it has 4 O at 1.89 to 1.92 Å, where Be had 4 O at 1.64 Å. At a charge of −1, with three unpaired electrons and 95% of the atoms' spin on one Fe, it has 4 O at 1.98 Å, where Be had 4 O at 1.64 Å. At a charge of +1, with five unpaired electrons and 84% of the atoms' spin on one Fe, it has 4 O at 1.84 Å, where Be had 4 O at 1.64 Å. At a charge of +2, with four unpaired electrons and 84% of the atoms' spin on one Fe, it has 5 O at 1.81 to 1.96 Å, where Be had 4 O at 1.64 Å, and lies 0.3 Å off the site. At a charge of −2, with two unpaired electrons and 89% of the atoms' spin on one Fe, it has 4 O at 1.93 to 2.07 Å and 2 Be at 2.19 to 2.23 Å, where Be had 4 O at 1.64 Å.", "At a charge of +1 the defect can capture an electron from the conduction-band bottom, which frees 5.77 eV. The atoms then move, by 0.7 amu^½ Å in mass-weighted distance, and give 1.03 eV to phonons, so the emission peaks at 4.74 eV. Of that relaxation, 0.44 eV is the correction for the cell's size, mostly for the ions' polarisation beyond it. The motion and its forces are only those within the cell. By the forces that set off that motion, the phonons' mean energy is 111 meV, and so the Huang–Rhys factor is 9.3. That makes the band 0.80 eV wide at half its height in the cold, and 0.81 eV at 300 K. The two states' parabolas cross 5.4 eV up, which is the classical barrier to capture without light. Any error in HSE06's gap passes into these energies. Stiff modes rule the phonons' mean energy, so the Huang–Rhys factor is a lower bound. This isn't the light of a transition within Fe's own d or f shells, which wasn't calculated. In our tests of an earlier version of this method in GaN, emission peaks were 0.15 to 0.9 eV too low, or 4 to 26% of its gap.", "At a charge of +4 at least one starting structure didn't settle, or moved atoms too far out for this cell, and is left out. Where Fe has a partly filled d or f shell, its levels are less sure, since r²SCAN misplaces such a shell. At a charge of +3 a state with five unpaired electrons lay lowest in PBEsol, but had some of its charge in a band. So the one that was kept, with three unpaired electrons, may be an excited state, and that charge more stable than it seems.", "O₂ is taken as no richer than at 1000 K and 1 bar, and all else is at 0 K. With the Fermi level less than 1.66 eV above the valence-band top, or less than 0.85 eV below the conduction-band bottom, its energy is below zero, so it would form until it had pushed the Fermi level back.", "At a charge of +3, where it isn't stable, the last carriers may be the band's own, which only so small a cell holds near the defect. The size correction reaches 4.3 eV in the first supercell, so the energy at a charge of +3, −3 and −4 is less sure. The level (+2/+1) lies inside r²SCAN's own valence band, and would leave the gap if it moved with that edge to HSE06's. By this method, the last hole at a charge of +2 is bound hardly more deeply, if at all, than one that traps itself in the perfect crystal, which gains 0.62 eV with its self-interaction avoided. So it may belong or pass to the host, and that charge may not be stable. Its structure at a charge of −3 isn't described here, and may differ by bonds that are broken or made. HSE06 often makes so wide a gap too narrow, by a few tenths of an eV or, in the widest, by over 2 eV, so levels may lie further from one edge or both than is given, and one just inside the true gap may be missed. The edges' error also passes into the formation energies of charged states, and of those with a shallow or localised carrier.", "The chemical potentials rest on energies at 0 K in r²SCAN, by our DFT code, of the elements, the host and any competing phases, each relaxed within its symmetry and searched for lower magnetic states in small cells. Those phases were picked from lists of known and predicted crystals by earlier calculations and learned potentials' estimates, so one may have been missed. Unmeasured cells that seem to be only the host with a little of the guest weren't counted."], "on HSE06": ["Our DFT code then relaxed the perfect cell and twelve of the defect's structures in HSE06, on the same lattice. The perfect cell's atoms hardly moved. The valence-band top and the gap of 9.56 eV are HSE06's by our DFT code for the crystal's own cell, whose atoms were relaxed likewise, but on a k-mesh and with its symmetry kept. That hardly changed the gap.", "At each structure's end our DFT code searched for a lower electronic state, with the net spin free. The atoms were held in that search, so it can miss a state that is lower only once they have moved. For the states that count it found none more than 0.03 eV lower.", "At a charge of +3 the defect was also relaxed from the structure and spin that it has in DD-RSH-CAM, which gave no clearly lower state that it holds tightly. At a charge of +2 the defect was also relaxed from the structure and spin that it has in DD-RSH-CAM, which gave no clearly lower state that it holds tightly.", "With r²SCAN, VASP also relaxed the states that are stable or nearly so in a larger supercell, of 224 atoms whose images lie 12.5 Å apart, and corrected them likewise. That changed their energies by −0.08 eV at +2, −0.06 eV at +1, −0.06 eV at 0, −0.09 eV at −1, −0.25 eV at −2 and −0.49 eV at −3. HSE06 wasn't run in that cell, and its energies at those charges are given the same changes. A still larger cell might move a level by up to as much again, either way. Any other charge takes the change of the nearest one that was repeated.", "As the Fermi level rises through the gap, the defect's charge goes from +2 to +1, then 0, then −1, then −2, then −3. (+2/+1) lies 0.05 eV above the valence-band top and 9.52 eV below the conduction-band bottom. (+1/0) lies 3.40 eV above the valence-band top and 6.17 eV below the conduction-band bottom. (0/−1) lies 6.70 eV above the valence-band top and 2.86 eV below the conduction-band bottom. (−1/−2) lies 8.88 eV above the valence-band top and 0.69 eV below the conduction-band bottom. (−2/−3) lies 9.36 eV above the valence-band top and 0.21 eV below the conduction-band bottom.", "Counting from the valence-band top, the study from r²SCAN's energies, in the same gap, has (+2/+1) at 0.70 eV; (+1/0) at 3.79 eV; (0/−1) at 6.59 eV; (−1/−2) at 8.71 eV; (−2/−3) at 9.17 eV.", "At a charge of 0, with four unpaired electrons and 88% of the atoms' spin on one Fe, it has 4 O at 1.89 to 1.93 Å, where Be had 4 O at 1.64 Å. At a charge of +1, with five unpaired electrons and 82% of the atoms' spin on one Fe, it has 4 O at 1.84 Å, where Be had 4 O at 1.64 Å. At a charge of −1, with three unpaired electrons and 88% of the atoms' spin on one Fe, it has 4 O at 1.97 Å, where Be had 4 O at 1.64 Å. At a charge of +2, with four unpaired electrons and 83% of the atoms' spin on one Fe, it has 5 O at 1.80 to 1.91 Å, where Be had 4 O at 1.64 Å, and lies 0.3 Å off the site. At a charge of −2, with two unpaired electrons and 83% of the atoms' spin on one Fe, it has 4 O at 1.95 to 2.07 Å and 2 Be at 2.17 to 2.21 Å, where Be had 4 O at 1.64 Å.", "The defect's own relaxation in HSE06 gained 0.04 eV at +3, 0.04 eV at +2, 0.01 eV at +1, 0.00 eV at 0, 0.01 eV at −1, 0.02 eV at −2, 0.01 eV at −3 and 0.04 eV at −4.", "At a charge of +1 the defect can capture an electron from the conduction-band bottom, which frees 6.17 eV. The atoms then move, by 0.7 amu^½ Å in mass-weighted distance, and give 1.07 eV to phonons, so the emission peaks at 5.09 eV. Of that relaxation, 0.44 eV is the correction for the cell's size, mostly for the ions' polarisation beyond it. The motion and its forces are only those within the cell. By the forces that set off that motion, the phonons' mean energy is 113 meV, and so the Huang–Rhys factor is 9.5. That makes the band 0.82 eV wide at half its height in the cold, and 0.83 eV at 300 K. The two states' parabolas cross 6.0 eV up, which is the classical barrier to capture without light. Any error in HSE06's gap passes into these energies. Stiff modes rule the phonons' mean energy, so the Huang–Rhys factor is a lower bound. This isn't the light of a transition within Fe's own d or f shells, which wasn't calculated. This hybrid's light, as it's calculated here, wasn't checked against measurement.", "At a charge of +4 at least one starting structure didn't settle, or moved atoms too far out for this cell, and is left out. Where Fe has a partly filled d or f shell, its levels are less sure, since its starting structures and spins come from semilocal functionals, and a hybrid too can misplace such a shell. That near the valence-band top, and at so high a charge, (+2/+1) may not lie in the gap at all, given the error of the correction for the cell's size. That near the conduction-band bottom, and at so high a charge, (−2/−3) may not lie in the gap at all, given the error of the correction for the cell's size.", "In the study in r²SCAN, the last hole at a charge of +2 is bound hardly more deeply, if at all, than one that traps itself in the perfect crystal, which gains 0.62 eV with its self-interaction avoided. So it may belong or pass to the host, and that charge may not be stable. HSE06 often makes so wide a gap too narrow, by a few tenths of an eV or, in the widest, by over 2 eV, so levels may lie further from one edge or both than is given, and one just inside the true gap may be missed."], "on DD-RSH-CAM": ["Our DFT code then relaxed the perfect cell and eleven of the defect's structures in DD-RSH-CAM, on the same lattice. The perfect cell's atoms hardly moved. The valence-band top and the gap of 11.66 eV are DD-RSH-CAM's by our DFT code for the crystal's own cell, whose atoms were relaxed likewise, but on a k-mesh and with its symmetry kept. That narrowed the gap by 0.01 eV. DD-RSH-CAM's share of exact exchange falls from 100% at short range to 34% at long range, which is the inverse of the crystal's electronic permittivity, and is half way between at 0.3 Å.", "At a charge of +3 the last holes include some on the host's atoms, up to 5.8 Å from the guest. Their level of 0.81 eV is hardly deeper, if at all, than that of a hole in the perfect crystal, which we estimate at 1.12 eV. So that charge isn't counted. Whether a charge more positive than +1 is stable isn't known.", "At each structure's end our DFT code searched for a lower electronic state, with the net spin free. The atoms were held in that search, so it can miss a state that is lower only once they have moved. For the states that count it found none more than 0.03 eV lower.", "At a charge of +2 the defect was also relaxed from the structure and spin that it has in HSE06, which gave no clearly lower state that it holds tightly.", "With r²SCAN, VASP also relaxed the states that are stable or nearly so in a larger supercell, of 224 atoms whose images lie 12.5 Å apart, and corrected them likewise. That changed their energies by −0.08 eV at +2, −0.06 eV at +1, −0.06 eV at 0, −0.09 eV at −1, −0.25 eV at −2 and −0.49 eV at −3. DD-RSH-CAM wasn't run in that cell, and its energies at those charges are given the same changes. A still larger cell might move a level by up to as much again, either way. Any other charge takes the change of the nearest one that was repeated.", "As the Fermi level rises through the gap, the defect's charge seems to go from +3 to +1, then 0, then −1, then −2, then −4. (+3/+1) isn't settled, and came out 0.81 eV above the valence-band top and 10.85 eV below the conduction-band bottom. It takes more than one electron at once, but there the charge +2 lies 0.02 eV higher, so near that a negative U isn't shown. (+1/0) lies 5.10 eV above the valence-band top and 6.57 eV below the conduction-band bottom. (0/−1) lies 9.05 eV above the valence-band top and 2.61 eV below the conduction-band bottom. (−1/−2) lies 10.79 eV above the valence-band top and 0.88 eV below the conduction-band bottom. (−2/−4) lies 11.14 eV above the valence-band top and 0.52 eV below the conduction-band bottom. It takes more than one electron at once (negative U), and there the charge −3 lies 0.19 eV higher.", "Counting from the valence-band top, the study from r²SCAN's energies, in HSE06's gap of 9.6 eV, has (+2/+1) at 0.70 eV; (+1/0) at 3.79 eV; (0/−1) at 6.59 eV; (−1/−2) at 8.71 eV; (−2/−3) at 9.17 eV. That puts (+2/+1) 8.87 eV, (+1/0) 5.77 eV, (0/−1) 2.98 eV, (−1/−2) 0.86 eV and (−2/−3) 0.39 eV below HSE06's conduction-band bottom.", "At a charge of 0, with four unpaired electrons and 91% of the atoms' spin on one Fe, it has 4 O at 1.90 to 1.94 Å, where Be had 4 O at 1.64 Å. At a charge of +1, with five unpaired electrons and 87% of the atoms' spin on one Fe, it has 4 O at 1.84 Å, where Be had 4 O at 1.64 Å. At a charge of −1, with three unpaired electrons and 91% of the atoms' spin on one Fe, it has 4 O at 1.98 Å, where Be had 4 O at 1.64 Å. At a charge of −2, with two unpaired electrons and 80% of the atoms' spin on one Fe, it has 4 O at 1.98 to 2.05 Å and 2 Be at 2.22 to 2.26 Å, where Be had 4 O at 1.64 Å. At a charge of +3, with five unpaired electrons and 65% of the atoms' spin on one Fe, it has 4 O at 1.84 Å, where Be had 4 O at 1.64 Å.", "The defect's own relaxation in DD-RSH-CAM gained 1.59 eV at +3, 0.50 eV at +2, 0.02 eV at +1, 0.02 eV at 0, 0.01 eV at −1, 0.06 eV at −2, 0.19 eV at −3 and 0.12 eV at −4.", "At a charge of +1 the defect can capture an electron from the conduction-band bottom, which frees 6.57 eV. The atoms then move, by 0.8 amu^½ Å in mass-weighted distance, and give 1.16 eV to phonons, so the emission peaks at 5.41 eV. Of that relaxation, 0.46 eV is the correction for the cell's size, mostly for the ions' polarisation beyond it. The motion and its forces are only those within the cell. By the forces that set off that motion, the phonons' mean energy is 114 meV, and so the Huang–Rhys factor is 10. That makes the band 0.86 eV wide at half its height in the cold, and 0.87 eV at 300 K. The two states' parabolas cross 6.3 eV up, which is the classical barrier to capture without light. Any error in DD-RSH-CAM's gap passes into these energies. Stiff modes rule the phonons' mean energy, so the Huang–Rhys factor is a lower bound. This isn't the light of a transition within Fe's own d or f shells, which wasn't calculated. This hybrid's light, as it's calculated here, wasn't checked against measurement.", "At a charge of +4 at least one starting structure didn't settle, or moved atoms too far out for this cell, and is left out. Where Fe has a partly filled d or f shell, its levels are less sure, since its starting structures and spins come from semilocal functionals, and a hybrid too can misplace such a shell.", "In our tests on oxides of Zn, Cd or main-group metals, DD-RSH-CAM's gap was usually wider than the measured one, in nine of them by 0.7 eV on average. So this gap may be too wide, and levels may lie nearer one edge or both than is given.", "The search can miss holes that are trapped on separate anions, and the hybrid was given a further start for them only where its notes say so, on one choice of atoms. So a state with several holes may lie lower than any here, by some tenths of an eV or more, which would move or add levels on the valence band's side."]}, "run_times": ["HSE06 single point, with a search for lower states, in our DFT code, 2 runs (104 atoms): 123 to 529 s each on 8 vCPUs (AMD EPYC, Intel Xeon).", "HSE06 relaxation, with a search for lower states, in our DFT code, 13 runs (104 atoms): 61 to 4,285 s each on 8 vCPUs (AMD EPYC, Intel Xeon).", "HSE06 band edges of the host in our DFT code, 2 runs (4 atoms): 5 to 6 s each on 16 vCPUs (AMD EPYC).", "HSE06 relaxation of the host's own cell in our DFT code (4 atoms): 7 s on 8 vCPUs (AMD EPYC).", "DD-RSH-CAM single point, with a search for lower states, in our DFT code, 2 runs (104 atoms): 230 to 2,795 s each on 8 vCPUs (AMD EPYC, Intel Xeon).", "DD-RSH-CAM relaxation, with a search for lower states, in our DFT code, 13 runs (104 atoms): 119 to 9,386 s each on 8 vCPUs (AMD EPYC, Intel Xeon).", "DD-RSH-CAM band edges of the host in our DFT code (4 atoms): 6 s on 16 vCPUs (AMD EPYC).", "DD-RSH-CAM relaxation of the host's own cell in our DFT code (4 atoms): 14 s on 8 vCPUs (AMD EPYC).", "DD-RSH-CAM band edges of the host in our DFT code (4 atoms): 28 s on 8 vCPUs (Intel Xeon).", "HSE06 single point of a reference in our DFT code, 2 runs (1 to 2 atoms): 10 to 72 s each on 8 vCPUs (AMD EPYC).", "r²SCAN single point, with a search for lower states, in our DFT code, 7 runs (104 atoms): 66 to 169 s each on 8 vCPUs (AMD EPYC, Intel Xeon).", "r²SCAN single point of a reference in our DFT code, 2 runs (1 to 2 atoms): 3 to 8 s each on 8 vCPUs (AMD EPYC)."]}